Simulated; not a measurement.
{"molecule": "InCl3(PMe3)", "what": "The cross section and rate for the ionisation of trichloro(trimethylphosphine)indium by electrons, with its polarisability, in the gas", "formula": "C3H9Cl3InP", "ligands": {"PMe3": "trimethylphosphine"}, "about": "Each species is calculated as one molecule in vacuum, in its lowest form found. Molecules are chosen to fill series, and some have never been made.", "series": ["The ions of MCl3(PMe3), in the gas", "The ions of In(PMe3)X3, in the gas", "The ions of InCl3L (L neutral), in the gas"], "method": {"structure": "The lowest form found of the neutral, a singlet, from starts that the learned potential OrbMol-v2 proposed. It was relaxed in ωB97X-D3(BJ), in PySCF.", "cross_section": "The binary-encounter-Bethe (BEB) model of Kim and Rudd (Phys. Rev. A 50, 3954), a formula with no fitted constant, on the binding and kinetic energies of Hartree–Fock orbitals from PySCF 2.15.1. Those are in def2-TZVP. The level with the largest share (95%) of the orbital that ωB97X-D3(BJ)'s ion lacks is moved to ωB97M-V's vertical ionisation energy, as is any that lies above that, and the others keep Hartree–Fock's energies, which are often too deep. The rates depend strongly on those levels, so they're rougher than the peak. It's the total over all the ions that a collision gives, but leaves out excitation followed by autoionisation. Orbitals of like energies are listed together. Atoms beyond Ne have that basis uncontracted, and SBKJC core potentials, after Huo and Kim (Chem. Phys. Lett. 319, 576). Ionisation from those cores is left out.", "on_G₀W₀'s_levels": "The same sum, on ωB97X-D3(BJ)'s orbitals in that basis, with their binding energies from PySCF's G₀W₀ (density-fitted, by analytic continuation), and with no level moved. Each estimates a band of the photoelectron spectrum, without spin–orbit coupling, though beyond about 20 eV a real band often breaks up into satellites. Levels that DFT puts deeper than 40 eV only keep DFT's energies, and are marked so. A level's make-up is Löwdin's, in the free atoms' orbitals.", "dipole_and_polarisability": "ωB97M-V without its VV10 term, in PySCF, with all electrons in x2c-TZVPPall and diffuse functions. The polarisability is the electronic part alone, from the dipole in small static fields."}, "checks_against_measurements": ["On 13 measured peak cross sections of main-group molecules (etchants, CO2 and halides of Si, Ga, Ge and Sn), BEB on Hartree–Fock's levels is off by a mean of 1.54 Å² (20.6%), and it misses the limits that were set beforehand (20% in values, 50% in their differences, and 85% of those with the right sign). Its mean signed error is -9.8%, and its largest is 3.71 Å². Its differences between related molecules are 38% off, and 10 of the 11 that are clearly not zero have the right sign. On those 13, BEB on G₀W₀'s levels is off by 22.7%, and misses the limits too. On 7 more (alcohols, oxides of nitrogen and C2H2), which are too few to judge, the two are off by 12.5% and 20.6%, or 16.1% and 19.5% with a rough value for SiMe4.", "The rates, and the cross sections away from the peak, aren't checked.", "On 240 measured photoelectron bands up to 20 eV, of 50 small closed-shell molecules with no metal (matched in order), G₀W₀ is off by a mean of 0.24 eV (1.6%) and at most 1.0 eV, which passes the limit of 3% that was set beforehand. On 58 measured first bands of closed shells, many with heavy atoms, G₀W₀ is off by a mean of 0.15 eV (1.3%) and at most 0.5 eV, which passes the limit of 3% that was set beforehand. Radicals' aren't checked.", "On 16 measured polarisabilities (of hydrides, halides, three metallocenes and OsO4), ωB97M-V is off by a mean of 0.31 Å³ (3.6%), which passes the limit of 6% that was set beforehand, as do its trends. It had no case like this one, so this counts as unchecked."], "vertical_ionisation_energy_eV": {"ωB97M-V": 9.96, "PBE0-D3(BJ)": 9.56, "r²SCAN-D4": 9.29, "B2GP-PLYP-D3(BJ)": 9.85}, "Hartree–Fock_orbitals_[binding_eV,kinetic_eV,electrons]": [[10.9, 27.0, 2, "moved to the ionisation energy"], [11.7, 24.7, 6], [11.9, 23.6, 4], [12.8, 22.6, 6], [14.4, 29.0, 4], [15.3, 21.7, 2], [16.0, 27.7, 2], [16.6, 26.4, 4], [17.3, 24.2, 4], [17.9, 22.2, 2], [21.2, 23.5, 2], [27.0, 34.5, 4], [27.4, 55.2, 4], [28.0, 54.7, 2], [28.8, 122.2, 4], [29.5, 57.3, 2], [29.7, 80.3, 4], [29.8, 46.7, 2], [98.3, 89.6, 6], [145.5, 59.6, 2], [306.8, 435.9, 6]], "BEB_cross_section_Å²": {"10 eV": 0.00538, "12 eV": 0.433, "15 eV": 3.06, "20 eV": 8.47, "30 eV": 16.1, "50 eV": 22.6, "70 eV": 24.0, "100 eV": 23.2, "200 eV": 18.4, "500 eV": 10.8, "1000 eV": 6.57}, "its_peak": {"eV": 73, "Å²": 24.0}, "BEB_rate_coefficient_for_Maxwellian_electrons_m³_per_s": {"kT = 2 eV": {"value": 4.4e-16, "with_the_methods'_highest_and_lowest_ionisation_energies": [4.4e-16, 5.1e-16]}, "kT = 3 eV": {"value": 4.1e-15, "with_the_methods'_highest_and_lowest_ionisation_energies": [4.1e-15, 4.5e-15]}, "kT = 5 eV": {"value": 2.9e-14, "with_the_methods'_highest_and_lowest_ionisation_energies": [2.9e-14, 3.1e-14]}, "kT = 10 eV": {"value": 1.6e-13, "with_the_methods'_highest_and_lowest_ionisation_energies": [1.6e-13, 1.6e-13]}}, "on_G₀W₀'s_levels": {"G₀W₀_levels_[binding_eV,kinetic_eV,electrons,make-up]": [[10.2, 27.6, 2, "53% Cl 3p, 29% P 3p"], [10.9, 26.0, 4, "98% Cl 3p"], [11.0, 23.9, 6, "99% Cl 3p"], [12.0, 23.1, 6, "79% Cl 3p"], [13.5, 29.7, 4, "61% C 2p"], [14.4, 22.4, 2, "47% Cl 3p, 25% In 5s"], [15.1, 28.4, 2, "60% C 2p, 38% H 1s"], [15.6, 26.9, 4, "60% C 2p, 35% H 1s"], [16.3, 24.5, 4, "58% C 2p, 28% H 1s"], [16.7, 22.1, 2, "51% C 2p, 25% H 1s"], [19.3, 25.0, 2, "35% C 2p, 24% P 3s"], [23.2, 67.1, 2, "44% Cl 3s, 44% In 4d"], [23.2, 67.1, 2, "44% In 4d, 43% Cl 3s"], [23.9, 37.4, 4, "48% C 2s, 32% H 1s"], [23.9, 75.7, 2, "54% In 4d, 36% Cl 3s"], [24.8, 119.8, 4, "98% In 4d"], [25.0, 54.8, 2, "51% Cl 3s, 41% In 4d"], [25.3, 65.4, 4, "52% In 4d, 42% Cl 3s"], [25.8, 25.6, 2, "38% C 2s, 26% P 3s"], [85.8, 89.8, 6, "100% In 4p", "DFT's"], [128.9, 60.4, 2, "99% In 4s", "DFT's"], [280.8, 435.5, 6, "99% C 1s", "DFT's"]], "BEB_cross_section_Å²": {"12 eV": 0.925, "15 eV": 4.32, "20 eV": 10.6, "30 eV": 19.2, "50 eV": 26.0, "70 eV": 27.2, "100 eV": 26.1, "200 eV": 20.5, "500 eV": 12.0, "1000 eV": 7.24}, "its_peak": {"eV": 70, "Å²": 27.2}, "BEB_rate_coefficient_for_Maxwellian_electrons_m³_per_s": {"kT = 2 eV": 6.3e-16, "kT = 3 eV": 5.5e-15, "kT = 5 eV": 3.7e-14, "kT = 10 eV": 1.9e-13}, "agreement": "Its first level, at 10.20 eV, is 2% above ωB97M-V's vertical ionisation energy without its spin–orbit shift. Its peak is 13% above that on Hartree–Fock's levels, and its rate at kT = 3 eV is 35% above theirs."}, "in_ωB97M-V": {"dipole_moment_D": 8.55, "mean_polarisability_Å³": 21.0}, "atoms_in_ωB97X-D3(BJ)_Å": "In 0.000 0.000 0.000; Cl -1.348 0.379 -1.871; Cl 1.699 1.558 0.389; Cl 0.527 -2.233 0.449; C -3.093 -0.462 1.829; P -1.585 0.530 1.905; C -2.093 2.264 1.901; C -0.823 0.210 3.512; H -2.820 -1.527 1.870; H -3.773 -0.222 2.660; H -3.596 -0.270 0.870; H -2.600 2.484 0.950; H -1.196 2.897 1.969; H -2.769 2.485 2.740; H -1.516 0.434 4.336; H 0.079 0.832 3.607; H -0.521 -0.847 3.557", "run_times": ["ωB97X-D3(BJ) relaxations of a neutral species, with its vibrations, and its single points in four functionals and with spin–orbit coupling, and its ions at that structure, its Hartree–Fock orbitals and its dipole in small fields, in PySCF (17 atoms): 1,080 s on 8 vCPUs (AMD EPYC).", "ωB97X-D3(BJ) single points of a neutral and its cation, with the neutral's Hartree–Fock orbitals and G0W0 levels, in PySCF (17 atoms): 380 s on 8 vCPUs (AMD EPYC)."]}